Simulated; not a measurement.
{"formula": "SmV2O6(IO3)", "space_group": "Pbcm", "property": "relaxed structure and formation energy", "method": {"name": "r²SCAN", "program": "our DFT code", "known_error": "On compounds of trivalent lanthanides with 4f in the core in our tests, it missed measured volumes by 1.5% and five formation enthalpies by 0.1 eV per atom on average. Its competing phases and elements may have used any of our builds. Put on one zero, their energies agreed within 0.13 meV per atom in nine of ten, but about one magnetic run in fifty ended in another state."}, "notes": ["A learned potential took the relaxation's first steps, and DFT finished it. No distortion of lower symmetry was looked for, except any that an order of spins or orbitals brings, so the crystal may be unstable against one.", "The values with spin–orbit coupling rest on a further run, with no atom moved. All the others leave it out.", "The hull is built from a list of measured and predicted phases of these elements, in the same method. Most of those were relaxed by a learned potential and then loosely by DFT, which in a few left the potential's cell as it was.", "A label such as V1 counts that element's sites, in the structure's order.", "Our list of phases has no other structure of this formula, so none was compared.", "Sm is calculated as trivalent, with its 4f electrons held in the core, so their moment and levels are left out. Its PAW file is pslibrary's, regenerated with an added f projector that was set by agreement with VASP.", "Holding 4f in the core leaves false steps in formation energy from one lanthanide to the next. In our tests against measurement, and relative to La₂O₃, the sesquioxides in plain r²SCAN are bound too weakly by 0.4 eV for each Pr, 0.25 for Nd and 0.1 for Sm, and too strongly by up to 0.1 for Tb to Er and 0.2 for Tm. Gd's and Lu's, with 4f in the valence, are 0.15 and 0.2 too weak on that scale. The steps are smaller in alloys. The energy above the hull mostly cancels these steps. A frozen 4f shell overstates the lanthanides' contraction. In our r²SCAN tests against measured cells, insulators' volumes were typically 2% too large with Pr or Nd and 1 to 2% too small with Dy to Tm, against 0.5% too large with Y, La or Lu. Sm's empty 4f level may really lie below the conduction band, and narrow the gap.", "The gap in r²SCAN is usually too narrow, unless a real 4f level lies inside it.", "Its values with spin–orbit coupling are our DFT code's without it, plus the changes that VASP finds in r²SCAN, since our DFT code can't add it with our PAW files that hold 4f electrons in the core."], "structure": {"cell": {"a": 6.976, "b": 14.339, "c": 7.181}, "sites": [["Sm", "4d", 0.1482, 0.0468, 0.25], ["V", "4c", 0.461, 0.25, 0], ["V", "4d", 0.1796, 0.7715, 0.25], ["I", "4d", 0.2974, 0.4457, 0.25], ["O", "4c", 0.7388, 0.25, 0], ["O", "4d", 0.0099, 0.6929, 0.25], ["O", "4d", 0.0811, 0.876, 0.25], ["O", "4d", 0.4724, 0.0009, 0.25], ["O", "4d", 0.4704, 0.7801, 0.25], ["O", "8e", 0.1732, 0.5125, 0.069], ["O", "8e", 0.3264, 0.1578, 0.0462]], "relaxed_in": "r²SCAN", "before_relaxation": {"source": "a measured one from the Crystallography Open Database", "space_group": "Pbcm", "cell": {"a": 6.944, "b": 14.303, "c": 7.188}, "sites": [["Sm", "4d", 0.1483, 0.0463, 0.25], ["V", "4c", 0.4603, 0.25, 0], ["V", "4d", 0.1815, 0.7719, 0.25], ["I", "4d", 0.2981, 0.4457, 0.25], ["O", "4c", 0.7385, 0.25, 0], ["O", "4d", 0.0105, 0.6932, 0.25], ["O", "4d", 0.0791, 0.8764, 0.25], ["O", "4d", 0.4722, 0.0012, 0.25], ["O", "4d", 0.4717, 0.7822, 0.25], ["O", "8e", 0.1739, 0.5121, 0.0689], ["O", "8e", 0.324, 0.158, 0.0482]]}}, "values": {"formation_energy_eV_per_atom": -2.245, "energy_above_hull_meV_per_atom": 6, "band_gap_eV": 2.74, "gap_is_direct": false, "least_direct_gap_eV": 2.78, "density_g_per_cm3": 4.84, "volume_Å3_per_atom": 13.81, "magnetic_order_without_4f_moments": "none", "formation_energy_with_spin_orbit_eV_per_atom": -2.239, "band_gap_with_spin_orbit_eV": 2.74, "least_direct_gap_with_spin_orbit_eV": 2.78, "dimensions_of_bonding": 3, "is_polar": false, "nearest_neighbours_Å": {"V–O": 1.63, "I–O": 1.79, "Sm–O": 2.36}, "neighbours": {"Sm": "9 O at 2.36 to 2.64 Å", "V1 and V2": "5 O (2 at 1.63 to 1.66 and 3 at 1.91 to 2.03 Å, the nearest two 109 to 111° apart)", "I": "3 O (1 at 1.79 and 2 at 1.83 Å) [IO₃ trigonal pyramid]", "O1": "3 V (2 at 1.91 and 1 at 1.94 Å)", "O2, O3 and O7": "1 V at 1.63 to 1.66 Å and 1 Sm at 2.37 to 2.49 Å", "O4": "1 I at 1.79 Å and 1 Sm at 2.36 Å", "O5": "3 V (2 at 1.91 and 1 at 2.03 Å)", "O6": "1 I at 1.83 Å and 2 Sm at 2.45 and 2.64 Å"}, "shortest_distances_of_other_pairs_Å": {"V–V": 3.1, "Sm–V": 3.95}, "lowest_mixture_of_other_formulas": [{"formula": "V2O5", "space_group": "P4/n", "share_of_atoms": 0.359, "formation_energy_eV_per_atom": -2.478, "structure_is_from": "our own calculations"}, {"formula": "Sm(IO3)3", "space_group": "P2_1/c", "share_of_atoms": 0.333, "formation_energy_eV_per_atom": -1.056, "structure_is_by_analogy": true}, {"formula": "SmVO4", "space_group": "I4_1/amd", "share_of_atoms": 0.308, "formation_energy_eV_per_atom": -3.28, "structure_is_from": "the Materials Project"}], "energy_above_that_mixture_meV_per_atom": 6}, "measured": ["Measured at 100 K: a = 6.944 Å, b = 14.303 Å and c = 7.188 Å (Eaton et al., Chemical Communications, 2014; COD 7112154). The relaxed volume is 0.6% larger. In the measured cell, the relaxed fractional coordinates put every atom within 0.04 Å of its measured place.", "Measured: volume 13.73 Å³/atom (100 K, diffraction)."], "notes_on_the_results": {"notes": ["Through its 9 O, Sm shares edges with 2 Sm and 1 I, and corners with 4 V and 3 I. Through its 5 O, each V shares edges with 2 V, and corners with 2 Sm and 2 V (V–O–V 141 to 145°). Through its 3 O, I shares an edge with 1 Sm, and corners with 3 Sm.", "The formation energy is relative to rhombohedral Sm, bcc V, solid I₂ and O₂ molecules.", "The V₂O₅ in the mixture lies 12 meV per atom below a measured form, which is in space group Pmmn (COD 2020756).", "The relaxed crystal is itself among the listed phases, one from the Materials Project, and the Materials Project or the COD lists a sample in its space group.", "No moments survive from a start with parallel spins.", "The band gap is indirect, from Γ to a point near k = (0, 0, 0.38). The least direct gap lies at a point near k = (0, 0, 0.33). Here k is in the reciprocal axes of the conventional cell.", "In VASP's r²SCAN, the gap with spin–orbit coupling is 2.74 eV, against 2.74 eV without it."]}, "run_times": {"relaxation_and_ground_state": ["The learned potential PET-OMat, first guess at the structure, which DFT may not use (52 atoms): 14 s on 4 vCPUs (AMD EPYC).", "Our DFT code, r²SCAN single point (52 atoms, 18 k-points, spin-polarised): 13 s on 16 vCPUs (AMD EPYC).", "Our DFT code, r²SCAN single point (52 atoms, 64 k-points): 2.2 min on 4 vCPUs (Intel Xeon Platinum 8488C).", "Our DFT code, r²SCAN relaxation (52 atoms, 18 k-points, 7 steps): 29 s on 16 vCPUs (Intel Xeon).", "Our DFT code, r²SCAN single point with band energies (52 atoms, 18 k-points, bands at 22 k-points): 4 s on one H100 GPU.", "Our DFT code, r²SCAN single point with band energies, 3 runs (52 atoms, 18 k-points): from 37 s (bands at 15 k-points) to 1.8 min (bands at 22 k-points) on 4 vCPUs, summing to 3.3 min."]}}